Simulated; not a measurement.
{"property": "core-level binding energies and their shifts (XPS)", "surface": "β-Si₃N₄(0001) with 6.0 NH₂ and 6.0 NH per nm²", "species": "HI (hydrogen iodide), after a reaction on the surface. It is split into I (with no bond to the surface) and H (bonded to the surface's N). Within the adsorbate 1 I–H bond opened.", "structure_from": "r²SCAN+rVV10 in our DFT code relaxed it, after a search with a learned potential. That search was for the whole adsorbate and met this product on the way, so other products may lie lower, and the barrier to it wasn't calculated. In that functional it lies at -1.30 eV from the clean slab and the free adsorbate.", "series": ["Core levels of the products of the adsorption of the hydrogen halides on β-Si₃N₄(0001) with 6.0 NH₂ and 6.0 NH per nm², changing the halogen", "Core levels of the products of the adsorption of HI on the metals, nitrides and oxides that meet in selective deposition, changing the surface"], "slab": "The slab was cut from the bulk crystal, with five atomic planes. Its lowest layers are held at the bulk's places, and their cut bonds are capped with H. Its top was annealed with the learned potential PET-MAD-S 1.6, and r²SCAN+rVV10 then chose among several forms. Here its cell has 45 Si, 69 N, 46 H and I in all, on 1.50 nm², which makes 0.67 of the added species per nm². The crystal's own narrow channels run straight through the slab, to its held back.", "definition": "A binding energy is the energy that takes one electron out of that atom's core shell, with the other electrons relaxed and the nuclei held, as in the main line of an X-ray photoelectron spectrum (XPS). It counts from the clean face's vacuum level, with the substrate's own lines held where they are on the clean face, as spectra are aligned in practice. A measured spectrum counts from the sample's Fermi level, and so lies several eV lower, so it's the distances between the lines here, the substrate's included, that compare with one. A shift is this line less the other, so that a positive one is a higher binding energy. Its initial-state part is the change in the depth of the shell's Kohn–Sham level without a hole, and its final-state part is the rest, which is negative where the hole is better screened. Satellites, multiplets and vibrations are left out.", "method": "Plane-wave PAW DFT in VASP 6.6.1, in r²SCAN, HSE06 and PBEsol, all on that one structure, with a cutoff of 450 eV, real-space projectors, Gaussian smearing of 0.05 eV, the Γ point, and the Coulomb kernel cut off across the vacuum. The PAW files are Si_GW, N_GW, H and I. Each energy is the difference of two self-consistent total energies, with and without the hole (ΔSCF). The hole is spherical and has no spin, and the rest of the core is frozen. The runs have no spin. The electron leaves the slab. Our own classical correction turns the thin slab, with a hole in every cell, into a thick solid with one hole. It treats the hole as a charge in a layered dielectric (after Komsa and Pasquarello, Phys. Rev. Lett. 110, 095505, 2013), whose permittivity is the slab's own answer to a field in r²SCAN. With a hole the bands' fillings are held, with few or no empty bands, so VASP's warnings of too few bands and of their order are expected. The energy is minimised until a step gains under 3 meV, or for at most 16 steps (twice, if those still gain over 30), in PBEsol from the ground state's orbitals, and then in each other functional from the last one's. That aims at the state which grows out of the ground state, though where the hole pulls an empty level down, electrons can drift into it. Charges are Bader's, from critic2, and count the hole's own. They're only a rough guide to a shift, since a hole makes its atom's basin swell, and the border between two atoms of one element moves easily. So a species' gain of Bader electrons overstates what the hole draws from the slab, most of all where its atom is bonded to the surface. A bond here is a distance within about 0.4 Å of the sum of two covalent radii.", "scale": "The calculation gives only differences, so each functional is made to match one measured line of each element, which no shift depends on: I 3d5/2 at 627.56 eV in HI gas (as given by Beach, 1985); N 1s at 405.52 eV in NH3 gas (as given by Jana and Herbert, 2023); Si 2p3/2 at 107.1 eV in SiH4 gas (our estimate from the 107.3 eV that Ozaki et al., 2016 give for Si 2p, which we take for the doublet's centre).", "known_errors": "Our lab check was on OH, water and small molecules on oxides, half of them on TiO₂. r²SCAN missed 14 measured shifts between two lines of one element in one sample by 0.30 eV on average, or 11% of their mean size (HSE06 by 0.31 eV and PBEsol by 0.29 eV), and by 1.1 at most, and had the right sign in 14 of the 14 of 0.2 eV or more. It missed 4 distances between lines of unlike elements by 0.34 eV on average, or 0.16% (HSE06 by 0.26 eV and PBEsol by 0.53 eV), and by 0.5 at most. That met our own marks. It had no case like this one, with such a species on this sort of substrate, so these values' errors may be larger. On the molecules by which we chose the PAW files, r²SCAN's shifts differed on average from those of all-electron PySCF, whose whole core relaxes, by 0.05 eV for I (1%; 3 molecules; 0.32 eV in the final-state part alone), 0.04 eV for N (1%; 8 molecules; 0.02 eV in the final-state part alone) and 0.18 eV for Si (7%; 6 molecules; 0.11 eV in the final-state part alone). In tests on a few insulators and semiconductors, a line moved by 0.03 eV on average and 0.16 at most with the holes twice as far apart, at the same coverage (21 holes, in PBEsol); by 0.03 eV on average and 0.10 at most with a thicker slab (9 holes, in PBEsol); by 0.01 eV on average and 0.08 at most with a finer k-mesh (15 holes, in PBEsol); by 0.03 eV on average and 0.13 at most with a cutoff of 600 eV and exact projectors (9 holes, in r²SCAN). Between our thin slabs of one compound, the distance of the substrate's own lines from each other varies by up to about 0.4 eV (0.7 in SrTiO₃). No shift of a surface species from a free molecule was checked against measurements, and such a one also has the error of the face's vacuum level. The lines are for this coverage, and include the field of the species in the other cells. In three PBEsol tests outside metals, a quarter of the coverage moved a line by 0.14 to 0.37 eV, or 14 to 27% of the species' change to the vacuum level. A line also depends on its structure: bonds 0.02 Å shorter moved one molecule's Hf 4f by 0.22 eV.", "substrate": {"about": "Its own lines are of a hole on one atom near the clean slab's middle, which is only 4 Å under its outermost atoms, moved by their initial-state shifts to the mean of that element's atoms there.", "binding_energy_eV": {"Si 2p3/2": {"r²SCAN": 104.67, "HSE06": 104.68, "PBEsol": 104.55}, "N 1s": {"r²SCAN": 400.42, "HSE06": 400.44, "PBEsol": 400.55}}, "standard_deviation_of_those_atoms'_levels_in_r²SCAN_eV": {"Si": 0.05, "N": 0.1}, "electronic_permittivity_in_the_slab's_middle_in_r²SCAN": 4.0, "change_of_the_vacuum_level_from_the_clean_face's_in_r²SCAN_eV": 1.51}, "lines": [{"line": "I 3d5/2", "atom": "I1", "which_is": "I (which has no bond to the surface)", "atoms_like_it_with_itself": 1, "hydrogen_bonds": ["accepted from N, 2.85 Å from the H", "accepted from N, 2.35 Å from the H", "accepted from N, 2.84 Å from the H"], "height_over_the_clean_face's_outermost_heavy_atom_ang": 2.3, "binding_energy_eV": {"r²SCAN": 621.79, "HSE06": 621.76, "PBEsol": 621.93}, "shifts": [{"from": "free HI's I bonded to H", "eV": {"r²SCAN": -5.77, "HSE06": -5.8, "PBEsol": -5.63}, "initial-state_part_in_r²SCAN_eV": -3.88, "final-state_part_in_r²SCAN_eV": -1.89}], "in_r²SCAN": {"bader_charge_without_and_with_the_hole_e": [-0.77, 0.06], "species'_gain_of_bader_electrons_with_the_hole": 0.18, "correction_for_the_hole's_images_already_included_eV": 2.41}}, {"line": "N 1s", "atom": "N2", "which_is": "surface N bonded to 3 H and Si", "atoms_like_it_with_itself": 1, "bond_lengths_ang": {"H": [1.02, 1.05, 1.06], "Si": [1.83]}, "hydrogen_bonds": ["donated to N, 1.78 Å from the H", "donated to I, 2.35 Å from the H"], "height_over_the_clean_face's_outermost_heavy_atom_ang": 0.0, "binding_energy_eV": {"r²SCAN": 404.0, "HSE06": 404.06, "PBEsol": 403.89}, "shifts": [{"from": "the substrate's own line", "eV": {"r²SCAN": 3.58, "HSE06": 3.62, "PBEsol": 3.34}, "initial-state_part_in_r²SCAN_eV": 2.73, "final-state_part_in_r²SCAN_eV": 0.85}], "in_r²SCAN": {"bader_charge_without_and_with_the_hole_e": [-1.55, -1.44], "correction_for_the_hole's_images_already_included_eV": 2.14}}], "agreement_of_the_functionals": {"shifts_whose_sign_they_agree_on": 2, "shifts_whose_sign_they_disagree_on": 0, "their_mean_span": "0.22 eV, or 5% of the shifts' mean size"}, "clean_face's_top_atoms'_binding_energies_in_r²SCAN_eV": ["N bonded to 2 H and Si, 0.0 Å deep: 402.16", "N bonded to H and 2 Si, 1.5 Å deep: 400.95", "N bonded to 3 Si, 1.2 Å deep: 400.59", "N bonded to 3 Si, 2.9 Å deep: 400.64"], "structure": {"about": "In Å, with z along the outward normal. The atoms with lines are numbered, and the rest of the species and the slab's nearest atoms follow.", "cell_ang": [[13.158, 0.0, 0.0], [-6.579, 11.395, 0.0], [0.0, 0.0, 21.0]], "atoms": ["I1 0.00 0.00 0.00", "N2 1.84 -1.57 -2.35", "H 2.11 -2.30 -1.70", "H 2.70 -1.06 -2.67", "H 1.23 -0.92 -1.78", "Si 1.11 -2.34 -3.84", "N 1.81 -3.88 -3.84", "N 3.65 -0.08 -3.81", "H -2.05 -1.28 -1.49", "H -0.99 1.84 -1.95", "N -0.56 -2.52 -3.60", "N 1.68 -1.51 -5.23", "H -0.12 0.47 -2.97", "H 3.40 0.72 -3.22", "H 1.34 -4.52 -3.19", "H 3.26 -4.38 -2.20", "N -0.56 0.19 -3.84", "Si 2.67 -0.09 -5.23"]}, "run_times": ["the ground state of a slab in VASP, in PBEsol and then r²SCAN and then HSE06, with its answer to a field (161 atoms): 1,480 s on 16 vCPUs (AMD EPYC).", "a core hole of a slab in VASP, in PBEsol and then r²SCAN and then HSE06, 2 runs (161 atoms): 892 to 999 s each on 16 vCPUs (AMD EPYC)."]}